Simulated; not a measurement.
{"formula": "K3Nb2AsSe11", "space_group": "Cc", "property": "an insulator's optical gap, which is its quasiparticle gap less the exciton's binding", "method": {"name": "G₀W₀ with the Bethe–Salpeter equation, starting from the crystal as relaxed in r²SCAN+rVV10", "program": "dft", "as_run": ["Optical gap by G₀W₀ and the Bethe–Salpeter equation, in the DFT code, from r²SCAN's states on its structure from r²SCAN+rVV10. Spin–orbit coupling, phonons and the ions' screening are left out."], "by_quantity": ["optical gap: G₀W₀ and the Bethe–Salpeter equation, for the lowest exciton, which may be dark or indirect"], "in_general": "The lowest singlet exciton's binding energy is taken off G₀W₀'s gap from r²SCAN, which copper can make 1 eV too low. Spin–orbit coupling, phonons and the ions' screening are left out. The result missed 45 measured optical gaps above 3 eV by 0.4 eV on average, against HSE06's 0.8. It was 0.3 eV too high in d⁰ and f⁰ oxides under 5 eV, probably partly because our basis is incomplete, and averaged 0.3 too low above 5 eV. The DFT code calculates the quasiparticle levels and solves the equation. Our own scripts extrapolate both in k-points and basis, subtract the binding from the gap, and use the Wannier–Mott formula for an exciton that is too wide.", "caveats": ["No parameter was fitted to measurement, but r²SCAN is G₀W₀'s usual start here because it came nearest to measured gaps in tests, which may have included this crystal."]}, "notes": ["Optical gap by G₀W₀ and the Bethe–Salpeter equation, in the DFT code, from r²SCAN's states on its structure from r²SCAN+rVV10. Spin–orbit coupling, phonons and the ions' screening are left out."], "values": {"optical_gap_by_G₀W₀_and_the_Bethe–Salpeter_equation_in_eV": 1.86, "energy_of_the_lowest_direct_exciton_by_G₀W₀_and_the_Bethe–Salpeter_equation_in_eV": 1.9, "excess_of_the_least_direct_gap_over_the_band_gap_by_G₀W₀_before_the_exciton_in_eV": 0.04, "binding_energy_of_the_exciton_that_the_optical_gap_counts_in_eV": 0.41, "band_gap_by_G₀W₀_before_the_exciton_in_eV": 2.27, "is_found_to_have_a_dark_or_weak_lowest_exciton_with_no_bright_line_within_0.4_eV_(counted_as_no_if_its_brightness_isn't_calculated)": false}, "structure": {"cell": {"a": 14.928, "b": 12.868, "c": 9.944, "beta": 100.68}, "sites": [["K", "4a", 0, 0.0687, 0], ["K", "4a", 0.1174, 0.4192, 0.7527], ["K", "4a", 0.2453, 0.0758, 0.6643], ["Nb", "4a", 0.1996, 0.2265, 0.2715], ["Nb", "4a", 0.3851, 0.2927, 0.0865], ["As", "4a", 0.4619, 0.1501, 0.8164], ["Se", "4a", 0.0391, 0.1704, 0.6717], ["Se", "4a", 0.0881, 0.3115, 0.0707], ["Se", "4a", 0.1184, 0.3494, 0.4265], ["Se", "4a", 0.127, 0.0751, 0.3305], ["Se", "4a", 0.2031, 0.2017, 0.0107], ["Se", "4a", 0.2995, 0.4658, 0.0251], ["Se", "4a", 0.3088, 0.4064, 0.2503], ["Se", "4a", 0.3334, 0.2465, 0.4824], ["Se", "4a", 0.3695, 0.1548, 0.293], ["Se", "4a", 0.393, 0.3168, 0.8251], ["Se", "4a", 0.3957, 0.0916, 0.0096]], "relaxed_in": "r²SCAN+rVV10", "starting_structure": "a measured one from the Crystallography Open Database"}, "notes_on_the_results": {"notes": ["Band gap by G₀W₀: 2.27 eV, indirect, from the zone-boundary point k = (1, 0, 0) to the zone-boundary point k = (1, 0, −0.5). The least direct gap is 2.31 eV, at a point near k = (0.76, 0.06, −0.59). Other k-points, in another valley or along a flat band, lie so near an edge in energy that whether the gap is direct is too close to tell. Taken at face value, the valence band is about as high at a point near k = (0.4, 0, 0.38) as at the zone-boundary point k = (1, 0, 0), and the conduction band is 0.03 eV higher at a point near k = (0.1, 0.5, −0.43) than at the zone-boundary point k = (1, 0, −0.5). Here k is in the reciprocal axes of the conventional cell.", "On r²SCAN's bands, all moved by one shift, the equation binds the lowest singlet exciton by 0.42 eV below the least direct gap, with an electronic permittivity of 6.40 in the random-phase approximation, after numerical corrections to the 0.43 and 0.42 eV that meshes of 8 and 12 k-points give. On G₀W₀'s own levels, by a run on a coarse mesh, that becomes 0.41 eV.", "The lowest singlet is bright.", "Optical gap: 1.86 eV, with a numerical error of about 0.06 eV. The binding energy is taken off the band gap, which lies a little under the least direct one."], "on_the_method": {"uncertainty_of_the_calculation": {"optical gap": "0.06 eV"}}}, "run_times": {"this_calculation": ["G₀W₀@r²SCAN quasiparticle energies with their ground state, 3 runs (34 atoms): from 31 s (1 k-point, 2,537 bands, 105 eV screening cutoff) to 93 s (2 k-points, 2,375 bands, 100 eV screening cutoff) on 16 vCPUs, summing to 2.7 min.", "G₀W₀@r²SCAN quasiparticle energies with their ground state, 3 runs (34 atoms): from 46 s (1 k-point, 4,761 bands, 165 eV screening cutoff) to 3.2 min (1 k-point, 9,179 bands, 260 eV screening cutoff) on 60 vCPUs (AMD EPYC), summing to 5.3 min.", "r²SCAN single point (34 atoms, 12 k-points): 25 s on 4 vCPUs (AMD EPYC).", "r²SCAN single point (34 atoms, 45 k-points): 68 s on 16 vCPUs (Intel Xeon).", "r²SCAN single point with band energies, 6 runs (34 atoms): from 27 s (45 k-points, bands at 1 k-point) to 2.0 min (12 k-points, bands at 45 k-points) on 16 vCPUs, summing to 7.8 min.", "r²SCAN DFPT permittivity and Born charges with their ground state (34 atoms, 32 k-points, 128-point k-mesh for the field's response in a reduced basis): 16 min on 32 vCPUs (AMD EPYC).", "BSE@r²SCAN singlet and triplet excitons with their ground state and RPA screening, 3 runs (34 atoms, 30 valence and 12 conduction bands, 754 empty bands in the screening, 50 eV screening cutoff): from 4.6 min to 20 min (both of those: 2×2×2 k-mesh) on 16 vCPUs, summing to 33 min.", "BSE@r²SCAN singlet and triplet excitons with their ground state and RPA screening (34 atoms, 2×2×2 k-mesh, 60 valence and 47 conduction bands, 2,460 empty bands in the screening, 110 eV screening cutoff): 45 min on 32 vCPUs (AMD EPYC).", "BSE@G₀W₀@r²SCAN singlet exciton with its quasiparticle energies and ground state (34 atoms, 2×2×2 k-mesh, 30 valence and 12 conduction bands, 2,131 empty bands in the screening, 100 eV screening cutoff): 3.3 h on 16 vCPUs (Intel Xeon).", "Together these used 102 vCPU-hours."]}}